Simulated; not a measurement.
{"formula": "CaRuIn4", "space_group": "Cmcm", "property": "plasma frequency and Fermi velocity", "method": {"name": "r²SCAN", "program": "The DFT code and BoltzTraP2 26.3.1", "known_error": "In our tests on 28 metals, its plasma frequencies missed the measured ones by 13% in the median and were mostly too high, most of all in the magnets Fe and FeSn, at 1.7 and 2.6 times the measured."}, "notes": ["BoltzTraP2 interpolated the bands from 914 irreducible k-points. The sums over the Fermi surface are at 300 K, without spin–orbit coupling. The plasma frequency is Drude's, unscreened. All electrons are taken to have one mean free path λ, which isn't calculated. Correlations that make electrons heavier are left out."], "structure": {"cell": {"a": 4.435, "b": 16.973, "c": 7.462}, "sites": [["Ca", "4c", 0, 0.3714, 0.25], ["Ru", "4c", 0, 0.7261, 0.25], ["In", "4a", 0, 0, 0], ["In", "4c", 0, 0.5687, 0.25], ["In", "8f", 0, 0.1847, 0.0479]], "relaxed_in": "r²SCAN", "starting_structure": "a calculated one from the Alexandria database"}, "values": {"plasma_frequency_eV": 4.08, "rms_fermi_velocity_1e5_m_per_s": 4.81, "resistivity_times_mean_free_path_1e-16_ohm_m2": 15.2, "lowest_plasma_frequency_eV": 3.4, "highest_plasma_frequency_eV": 4.87, "resistivity_times_mean_free_path_along_best_axis_1e-16_ohm_m2": 10.8, "resistivity_times_mean_free_path_along_worst_axis_1e-16_ohm_m2": 21.1}, "ground_state": {"method": "r²SCAN", "program": "dft", "energy_above_hull_meV_per_atom": 123, "magnetic_order": "none"}, "notes_on_the_results": {"notes": ["The plasma frequency is 4.87 eV along a, 3.84 along c and 3.40 along b, with a root mean square of 4.08. On their own k-mesh, these sums have 0.65 states per eV and atom at the Fermi level.", "The resistivity times λ is 10.8 × 10⁻¹⁶ Ω m² along a, 17.6 along c and 21.1 along b, with a harmonic mean of 15.2."]}, "run_times": {"this_property": ["r²SCAN single point with band energies, 7 runs (12 atoms, 162 k-points): from 12 s (bands at 80 k-points) to 60 s (bands at 914 k-points) on 16 vCPUs (Intel Xeon), summing to 3.7 min.", "BoltzTraP2, band interpolation and Boltzmann transport, 4 runs (12 atoms, 9 bands): from 4 s (80 irreducible k-points) to 9 s (914 irreducible k-points) on 4 vCPUs (Intel Xeon), summing to 24 s.", "Together these used 61 vCPU-minutes."]}}